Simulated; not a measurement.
{"formula": "LaMg3In4", "space_group": "P4/mmm", "property": "orbital make-up of the electronic states", "method": {"name": "r²SCAN, with Löwdin's projections of the states", "program": "our DFT code", "known_error": "In our tests on 61 crystals, our DFT code and VASP agreed within 0.05 eV on a centre and 1 point on a share nine times in ten, but another choice of orbitals often changes a share by 10 to 60% of itself, and typically moves a centre by 0.1 eV, or by 0.3 for an early metal's d and 0.7 for a metal's p."}, "notes": ["Our DFT code projects the states on free atoms' orbitals, made orthogonal by Löwdin's method, and our own script averages over energy, so counts and shares are approximate.", "A shell's centre is the mean energy of the middle 80% of its filled states, over all its element's atoms, and its marks are the means around their 10% and 90% points. Its count includes its share of the bonds, so a formally empty shell has one too.", "Energies are from the Fermi level, and states are counted down to −12 eV, or −17 for La 5d, In 5s and In 5p. A shell may have gaps between its marks, so its centre is a mean and needn't be a level. Weight in a distant band can pull a mark far out, and the centre too.", "Densities of states are of both spins, and are converged to about 5%, except beside narrow peaks and in dips. Those at the Fermi level are averaged over about 0.1 eV, so beside a steep edge they take in its tail.", "The rest of the states lies in shells that aren't named, such as most elements' outer s, or in no orbital, as between the atoms. Most metals' empty p shells aren't projected on, so their neighbours' counts and shares take in part of that weight.", "The d shell of La is wide enough to take in part of the neighbours' states, so its weight in the filled states and at the Fermi level can be too high.", "The f shell of La is empty in the free atom, so its count is mixed in from other states, and its weight in the filled states and at the Fermi level depends much on the projection.", "These states are calculated without spin–orbit coupling, which would split In 5p."], "structure": {"cell": {"a": 4.86, "c": 8.385}, "sites": [["La", "1a", 0, 0, 0], ["Mg", "1b", 0, 0, 0.5], ["Mg", "1c", 0.5, 0.5, 0], ["Mg", "1d", 0.5, 0.5, 0.5], ["In", "4i", 0, 0.5, 0.272]], "relaxed_in": "r²SCAN", "starting_structure": "a calculated one from the Alexandria database"}, "values": {"filled_shells": {"La 5d": {"electrons_per_atom": 2.7, "centre_eV": -2.09, "lower_mark_eV": -5.5, "upper_mark_eV": -0.4}, "La 4f": {"electrons_per_atom": 0.1, "centre_eV": -1.11, "lower_mark_eV": -3.4, "upper_mark_eV": -0.2}, "In 5s": {"electrons_per_atom": 1.4, "centre_eV": -5.43, "lower_mark_eV": -7.8, "upper_mark_eV": -1.9}, "In 5p": {"electrons_per_atom": 2.5, "centre_eV": -2.59, "lower_mark_eV": -6.2, "upper_mark_eV": -0.6}}, "states_at_the_fermi_level_per_eV_per_atom": 0.33, "mean_states_per_eV_per_atom_in_ranges_from_the_fermi_level": {"−1.5 to 0 eV": 0.43, "−0.3 to 0 eV": 0.34, "0 to 0.3 eV": 0.4, "0 to 1.5 eV": 0.51}, "shares_at_the_fermi_level_percent": {"In 5p": 50, "La 5d": 19, "In 5s": 11, "La 4f": 4, "the rest": 16}, "states_at_the_fermi_level_per_eV_per_atom_of_its_element": {"La 5d": 0.52, "La 4f": 0.11, "In 5s": 0.072, "In 5p": 0.33}}, "ground_state": {"method": "r²SCAN", "program": "our DFT code", "energy_above_hull_meV_per_atom": 51, "magnetic_order": "none"}, "notes_on_the_results": {"notes": ["Within 1.5 eV of the Fermi level the density of states, per eV and atom and averaged over about 0.1 eV, is highest (0.66) at +0.75 eV. Within 1.5 eV of the Fermi level it is lowest (0.33) at −0.10 eV."]}, "run_times": {"this_property": ["Our DFT code, r²SCAN single point with density of states (8 atoms, 245 k-points, 1,568-point k-mesh for the density of states): 16 s on 16 vCPUs (AMD EPYC)."]}}